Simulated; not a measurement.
{"formula": "Y2GeO5", "space_group": "Pnma", "property": "Seebeck coefficient against doping and temperature", "of": {"carriers": "electrons"}, "method": {"name": "Boltzmann equation at a constant relaxation time, on r²SCAN's bands with spin–orbit coupling", "program": "The DFT code and BoltzTraP2 26.3.1", "known_error": "In our only tests with gaps over 1 eV in r²SCAN, on three oxides and TiCoSb, whose gaps reach 2.2 eV, it fell short of all 14 measured coefficients, typically by a third. Our checks add no k-points between the lines that a note describes, so a value can occasionally be off by several times what they show, above all where many bands cross near an edge, as in a supercell."}, "notes": ["Each mass is that of one parabolic band with as many electrons and the same conductivity or Seebeck coefficient.", "The values without an axis are for grains of all orientations side by side.", "While one sign of carrier conducts, the coefficient depends on how the relaxation time changes with energy, and not on its length. The second set of values has scattering in proportion to the density of states, which in doped crystals missed measurements by more, nearly always falling short, and sometimes had the wrong sign.", "The highest power factor is sought among the dopings of 10¹⁷ to 10²¹ per cm³ that give the coefficient the carriers' own sign, and leave the Fermi level within 0.5 eV of the gap.", "Doping only moves the Fermi level in the static crystal's bands, which is crude at 10²¹ per cm³. Phonon drag and polarons are left out, and whether the crystal can be so doped or so heated isn't calculated.", "The remaining notes are on the crystal's structure and ground state.", "The gap in r²SCAN is typically 20 to 30% too narrow, by our tests."], "caution": "Some of these results are doubtful; see the notes after them.", "values": {"net_doping_per_cm3": [1e+18, 1e+19, 1e+20, 1e+21], "seebeck_coefficient_microvolt_per_K": {"300 K": [-399, -209, -67, null], "600 K": [-491, -296, -124, null], "900 K": [-547, -350, -168, null]}, "seebeck_coefficient_with_scattering_by_density_of_states_microvolt_per_K": {"300 K": [-352, -166, -38, null], "600 K": [-439, -244, -79, null], "900 K": [-489, -293, -112, null]}, "seebeck_coefficient_by_axis_microvolt_per_K": {"a": {"300 K": [-399, -208, -65, null], "600 K": [-489, -294, -122, null], "900 K": [-545, -348, -166, null]}, "b": {"300 K": [-401, -211, -70, null], "600 K": [-496, -300, -130, null], "900 K": [-556, -359, -179, null]}, "c": {"300 K": [-398, -208, -65, null], "600 K": [-488, -292, -118, null], "900 K": [-538, -340, -155, null]}}, "conductivity_over_relaxation_time_1e18_per_ohm_m_s": {"300 K": [0.057, 0.56, 5.1, null], "600 K": [0.053, 0.53, 4.9, null], "900 K": [0.05, 0.49, 4.6, null]}, "conductivity_over_relaxation_time_by_axis_1e18_per_ohm_m_s": {"a": {"300 K": [0.052, 0.51, 4.6, null], "600 K": [0.048, 0.48, 4.4, null], "900 K": [0.045, 0.44, 4.1, null]}, "b": {"300 K": [0.061, 0.61, 5.8, null], "600 K": [0.059, 0.59, 5.7, null], "900 K": [0.057, 0.57, 5.5, null]}, "c": {"300 K": [0.056, 0.55, 5.0, null], "600 K": [0.052, 0.51, 4.7, null], "900 K": [0.047, 0.47, 4.3, null]}}, "fermi_level_above_the_conduction_band_bottom_eV": {"300 K": [-0.05, 0.01, 0.15, null], "600 K": [-0.17, -0.04, 0.13, null], "900 K": [-0.3, -0.12, 0.1, null]}, "conductivity_mass_in_electron_masses": {"300 K": [0.5, 0.5, 0.55, null], "600 K": [0.53, 0.53, 0.57, null], "900 K": [0.57, 0.57, 0.61, null]}, "seebeck_mass_in_electron_masses": {"300 K": [0.48, 0.48, 0.49, null], "600 K": [0.49, 0.49, 0.51, null], "900 K": [0.5, 0.5, 0.52, null]}, "highest_power_factor_over_relaxation_time_1e10_W_per_m_K2_s": {"300 K": 2.8, "600 K": 7.6, "900 K": 13}, "doping_at_that_power_factor_per_cm3": {"300 K": 3e+19, "600 K": 8e+19, "900 K": 1e+20}, "seebeck_coefficient_at_that_power_factor_microvolt_per_K": {"300 K": -137, "600 K": -136, "900 K": -144}, "gap_of_these_bands_eV": 4.29}, "structure": {"cell": {"a": 10.272, "b": 3.696, "c": 11.009}, "sites": [["Y", "4c", 0.107, 0.25, 0.2189], ["Y", "4c", 0.1365, 0.25, 0.5552], ["Ge", "4c", 0.1781, 0.25, 0.877], ["O", "4c", 0.0123, 0.25, 0.8437], ["O", "4c", 0.224, 0.25, 0.0352], ["O", "4c", 0.2609, 0.25, 0.7305], ["O", "4c", 0.2689, 0.25, 0.3794], ["O", "4c", 0.4918, 0.25, 0.1049]], "relaxed_in": "r²SCAN", "starting_structure": "a calculated one from the Alexandria database"}, "ground_state": {"method": "r²SCAN", "program": "dft", "energy_above_hull_meV_per_atom": 0, "magnetic_order": "none"}, "notes_on_the_results": {"notes": ["The bands have a gap of 4.29 eV, against a gap of 4.29 eV without spin–orbit coupling.", "Within 0.3 eV of their bottom, the conduction bands have minima at Γ (one valley).", "The sums count the calculated bands' states within 1.2 eV of the band edges, with BoltzTraP2's limit on the Fermi function's argument (fd._FD_XMAX) set to 60. For the second set, our script finds the mean squared velocity at each energy in bins of 0.005 meV, on up to eight randomly shifted k-meshes.", "BoltzTraP2 interpolated the bands from 711 k-points that symmetry leaves distinct, and misses further points near the edges by about 1 meV. The crystal's lattice planes lie up to 11.0 Å apart, so each k-point near a band edge was put on a line of 16 across the zone, at right angles to those planes. As a check, the sums were repeated with lines of half as many, and with a Fourier series that is smoother from one line to the next, each time with other random shifts. That changes the given tables of Seebeck coefficients and conductivities by 1% or less, with a coefficient's size taken as at least 86 μV/K and at most 500.", "A null Seebeck coefficient at one doping is where the Fermi level would lie over 0.5 eV beyond the gap, which wasn't calculated."]}, "run_times": {"this_property": ["r²SCAN+SOC single point with band energies, 3 runs (32 atoms, 24 k-points): from 56 s (bands at 28 k-points) to 97 s (bands at 65 k-points) on 16 vCPUs, summing to 3.8 min.", "r²SCAN+SOC single point with band energies, 4 runs (32 atoms, 24 k-points): from 3.8 min (bands at 135 k-points) to 7.2 min (bands at 136 k-points) on 16 vCPUs (Intel Xeon), summing to 20 min.", "BoltzTraP2, band interpolation and Boltzmann transport, 3 runs (32 atoms, 22 bands): from 14 s (383 irreducible k-points) to 30 s (711 irreducible k-points) on 4 vCPUs, summing to 62 s.", "BoltzTraP2, band interpolation and search for valleys (32 atoms, 22 bands, 174 irreducible k-points): 3 s on 4 vCPUs (AMD EPYC).", "Together these used 6.3 vCPU-hours."]}}